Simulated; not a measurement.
{"material": "amorphous As₃₇Sb₂₂Te₄₁", "nominal_atomic_percent": {"As": 37.0, "Sb": 22.0, "Te": 41.0}, "how_its_cells_were_made": "A learned potential (a NEP) cooled 6 melts of about 100 atoms (starting temperature 1200 K) at 0.7 K/ps, under 0.3 GPa, and another, PET-MAD, annealed them. VASP, in r²SCAN+rVV10 without spin, then relaxed each glass's atoms and volume at 0 K. The melts were cooled under a load, which was chosen to bring six trial glasses near their measured densities. So fast a quench leaves more disorder than a real glass has, and the composition may really crystallise or unmix.", "cell": "Number 2 of 6. One cell's values scatter about the glass's.", "atoms_in_the_cell": {"As": 38, "Sb": 22, "Te": 42}, "structure": {"method": "A learned potential's quench, last relaxed in r²SCAN+rVV10 by our DFT code.", "cubic_cell_side_angstrom": 14.758, "positions_angstrom": {"As": [[8.68, 3.01, 7.54], [0.7, 5.65, 6.05], [4.42, 7.05, 9.56], [3.13, 9.14, 3.75], [11.51, 10.02, 12.66], [9.08, 10.63, 12.31], [13.94, 14.12, 7.62], [13.79, 13.24, 2.32], [11.1, 6.34, 8.39], [9.53, 12.17, 0.12], [1.24, 14.16, 10.51], [0.21, 6.51, 8.93], [3.12, 6.15, 5.8], [11.9, 11.52, 14.63], [0.84, 7.13, 2.7], [7.67, 14.11, 7.98], [10.15, 14.13, 7.98], [14.36, 1.0, 9.47], [5.9, 0.08, 11.31], [0.36, 8.11, 5.65], [14.51, 10.99, 3.11], [0.55, 13.84, 0.47], [0.11, 12.37, 9.13], [9.4, 14.07, 13.27], [2.7, 8.59, 6.22], [5.99, 4.85, 6.96], [13.07, 4.86, 8.73], [10.79, 9.21, 5.92], [3.8, 5.26, 8.01], [7.72, 5.06, 8.72], [2.19, 11.44, 3.49], [1.98, 6.69, 0.53], [7.24, 1.76, 10.15], [12.29, 7.32, 6.51], [13.99, 8.52, 7.82], [2.58, 8.77, 9.28], [7.11, 12.98, 10.19], [9.38, 12.79, 11.15]], "Sb": [[5.57, 6.83, 1.85], [7.38, 11.61, 6.99], [1.44, 14.63, 6.26], [13.17, 7.45, 1.48], [14.61, 7.0, 11.55], [10.38, 6.33, 11.65], [5.28, 2.24, 3.03], [9.51, 7.32, 2.69], [0.92, 3.12, 12.29], [2.41, 11.89, 0.39], [6.79, 14.35, 13.8], [5.61, 9.96, 4.39], [12.46, 2.11, 0.37], [1.81, 1.35, 1.23], [8.87, 2.65, 1.63], [3.52, 2.34, 9.28], [1.77, 11.76, 6.11], [5.44, 2.19, 7.01], [10.6, 14.61, 5.37], [7.31, 13.46, 3.13], [13.65, 12.89, 12.98], [10.83, 1.86, 8.72]], "Te": [[11.88, 8.2, 10.21], [5.93, 11.19, 13.23], [5.88, 8.33, 12.41], [6.45, 4.17, 10.87], [7.58, 4.85, 2.95], [3.98, 14.58, 2.23], [12.14, 2.36, 5.3], [11.68, 5.5, 2.94], [7.99, 1.04, 4.7], [14.55, 4.01, 14.76], [2.36, 5.51, 11.95], [3.69, 8.72, 0.63], [12.55, 4.34, 11.25], [3.5, 12.23, 12.39], [7.13, 6.71, 14.27], [9.91, 10.41, 8.23], [0.45, 4.72, 3.59], [9.02, 11.85, 4.7], [5.81, 8.56, 7.83], [1.4, 9.4, 11.57], [12.81, 0.85, 12.64], [10.28, 4.4, 5.94], [8.23, 9.13, 10.32], [5.01, 12.61, 5.31], [6.58, 2.36, 14.71], [8.71, 7.68, 5.41], [10.68, 7.86, 13.97], [9.59, 1.78, 11.24], [6.27, 10.53, 1.78], [0.23, 10.14, 14.73], [11.67, 9.41, 2.86], [9.86, 14.11, 1.84], [4.58, 10.48, 9.55], [10.37, 3.78, 14.26], [2.99, 1.49, 13.39], [0.99, 2.78, 8.13], [3.39, 2.61, 5.14], [3.72, 4.79, 1.21], [14.5, 0.47, 3.9], [3.23, 14.26, 8.8], [13.69, 11.38, 5.66], [12.52, 12.38, 10.32]]}}, "density": {"method": "The volume that VASP's r²SCAN+rVV10 gave after the learned potential's quench.", "known_error": "It was about 4% under the measured density in 32 chalcogenide glasses and films.", "g_per_cm3": 5.62}, "thermal_conductivity": {"method": "Calculated by the harmonic theory of Allen and Feldman, in r²SCAN+rVV10 without spin, by our plane-wave PAW DFT code. That relaxed the cell's atoms again at its volume, to 0.003 eV/Å, and found its force constants by perturbation theory, at 300 eV and Γ. They were interpolated to 4×4×4 wavevectors. The long-ranged forces of the Born charges are left out in this cell, where the filled and empty levels at that k-point, which may be a defect's, lie within 0.5 eV, and the levels there are smeared by 0.05 eV. A mode's diffusivity sums its couplings to the others by the heat flux, and we gave that sum's delta function a Gaussian's standard deviation of 0.31 meV, which is four spacings of the lower half of the modes. The modes have Bose–Einstein statistics, and the structure is frozen at every temperature. Anharmonicity, the long free paths of sound waves, any electrons' heat and a film's interfaces are left out.", "known_error": "It usually reads low, and it failed its check on changes. For about 35 chalcogenide glasses and films at room temperature, it gave a median of about 0.75 of the measured value, and 0.6 to 1.15 for eight in ten. Most bulk selenides read about 0.7, as did Ge₂Sb₂Te₅, the best-measured film, while one laboratory's films and two Te-rich glasses mostly read high. It followed the changes among bulk Ge–Ga–Se glasses, but among like tellurides it did worse than assuming none. Other temperatures are unchecked, and many such glasses soften or crystallise below 600 K.", "cautions": ["Some of these results are doubtful; see the notes after them."], "at_300_k_w_per_m_k": 0.138, "along_x_y_and_z_at_300_k_w_per_m_k": [0.148, 0.125, 0.142], "by_temperature_w_per_m_k": {"100 K": 0.13, "150 K": 0.135, "200 K": 0.137, "250 K": 0.138, "300 K": 0.138, "400 K": 0.139, "500 K": 0.139, "600 K": 0.139}, "notes_on_the_results": {"cautions": ["In this cell, some interpolated modes away from Γ are imaginary, and are left out."]}}, "run_times": ["r²SCAN+rVV10 relaxation, perturbation theory and Allen–Feldman sums in our DFT code (102 atoms): 3,327 s on 16 vCPUs (AMD EPYC)."]}